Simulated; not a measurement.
{"material": "I4/mmm MoSi₂(001) on Im-3m Nb(110)", "family": "joints between two conductors", "design": {"substrate": "Nb", "film": "MoSi2", "fit": 1}, "method": "One abrupt interface between two stoichiometric slabs in vacuum, at 0 K, with the film strained to the substrate. Indices are on the axes of each space group's standard setting. Each crystal was relaxed beforehand in r²SCAN+rVV10 in VASP. The learned potential PET-MAD ranked its faces and endings, and with D3 chose the arrangement, and but for magnetic metals and some other magnets set the film's thinning and inner displacements and each slab's far face, which DFT holds as they are. r²SCAN+rVV10 in our DFT code (PAW, 480 eV, dipole correction) relaxed up to 6 Å on each side of the interface, and the same atoms of each slab alone, for up to three pairs of endings. The values are those of the pair with the highest work of separation less the cost of its two cuts, which is the potential's less what the bare slabs gain in DFT.", "check_against_measurements": {"summary": "The works were compared with published values for 30 pairs. The 6 pairs of solid elements, whose values rest on estimated surface energies, were 0.27 J/m² off (root mean square), but the 24 of a metal on a carbide, nitride or boride, mostly measured as liquid drops and then raised by 28% (the median by which the solid metals' calculated surface energies exceed their liquids' measured surface tensions), were 1.3 J/m² too high on average, and their differences hardly beat predicting none (1.15 against 1.26 J/m²). The work functions of 41 faces, nearly all of elements, were 0.31 eV off, and 0.11 eV too low on average. Works between other compounds, and the distance, are unchecked. About a fifth of the library was added after this comparison: most of its magnets, ordered alloys and semimetals, every crystal of over 24 atoms, and those with Pr, Nd or a noble gas.", "properties": {"work of separation": {"bar": "missed, with an error in a change of 1.18 J/m², against a bar of 0.45 and 1.44 for predicting no change", "least_change_taken_as_resolved": "1.45 J/m²"}, "contact potential": {"bar": "missed, with an error in a change of 0.41 eV, against a bar of 0.30 and 0.82 for predicting no change", "least_change_taken_as_resolved": "0.45 eV"}}}, "warnings": ["Nothing tests how far the two crystals would react in time, or whether this interface could be grown. Other faces, endings or oxygen contents can give very different values."], "substrate": {"formula": "Nb", "space_group": "Im-3m", "lattice_lengths_A": [3.294, 3.294, 3.294], "face": "(110)", "cells_in_the_ending": 1, "outer_planes_before_relaxing": "Nb, Nb at 2.3 Å", "bare_work_function_eV": 4.69}, "film": {"formula": "MoSi2", "space_group": "I4/mmm", "lattice_lengths_A": [3.198, 3.198, 7.817], "face": "(001)", "cells_in_the_ending": 1, "outer_planes_before_relaxing": "Si, Mo at 1.3 Å, Si at 2.6 Å", "on_the_relaxed_bare_face": "each element's outermost atom lies at a depth of 0.0 Å for Si and 1.2 Å for Mo", "note": "The lattice lengths are the unstrained crystal's, and the bare levels the strained film's.", "bare_work_function_eV": 4.6}, "fit": "9 cells of MoSi₂(001) on 12 of Nb(110), with [210] along [3-31], in 92.1 Å² and 141 atoms; the film is strained by +0.7% and −0.7% in the plane and +0.3% along its normal", "values": {"work_of_separation_J_per_m2": 4.4, "shortest_distance_across_A": 2.41, "contact_potential_eV": -0.09}, "standard_errors": {}, "definitions": {"work_of_separation_J_per_m2": "The energy to part the interface into two relaxed slabs, with the film still strained.", "shortest_distance_across_A": "The shortest distance between an atom of the substrate and one of the film.", "contact_potential_eV": "The film's work function less the substrate's, on the bare faces that join."}, "search": ["the learned potential PET-MAD, with D3's dispersion, relaxed 32 placings, and has a work of separation of 4.36 J/m² for this one", "MoSi₂ ends, before relaxing and in one cell of its face, in Si, Mo at 1.3 Å, Si at 2.6 Å"], "other_endings": [], "bonding": "shortest distance across 2.41 Å (Si–Nb, the film's atom first); contacts within 1.17 times their covalent radii and 0.7 Å of both atoms' shortest: Si–Nb 30.4 per nm² at 2.41–3.12 Å, Mo–Nb 2.2 per nm² at 3.29 Å", "structure": {"cell_A": [[-4.755, 5.379, 0.0], [-7.608, -10.759, 0.0], [0.0, 0.0, 34.56]], "symbols": "Nb Nb Nb Nb Nb Nb Nb Nb Nb Nb Nb Nb Nb Nb Nb Nb Nb Nb Nb Nb Nb Nb Nb Nb Nb Nb Nb Nb Nb Nb Nb Nb Nb Nb Nb Nb Nb Nb Nb Nb Nb Nb Nb Nb Nb Nb Nb Nb Nb Nb Nb Nb Nb Nb Nb Nb Nb Nb Nb Nb Si Mo Si Si Mo Si Si Mo Si Si Mo Si Si Mo Si Si Mo Si Si Mo Si Si Mo Si Si Mo Si Si Mo Si Si Mo Si Si Mo Si Si Mo Si Si Mo Si Si Mo Si Si Mo Si Si Mo Si Si Mo Si Si Mo Si Si Mo Si Si Mo Si Si Mo Si Si Mo Si Si Mo Si Si Mo Si Si Mo Si Si Mo Si", "substrate_atoms": 60, "positions_from_the_learned_potential_A": [[-8.56, -8.07, 6.57], [-7.61, -6.73, 8.8], [-8.56, -8.07, 11.14], [-7.66, -6.71, 13.43], [-8.49, -8.0, 15.85], [-9.51, -5.38, 6.57], [-8.56, -4.04, 8.8], [-9.51, -5.38, 11.14], [-8.59, -4.02, 13.45], [-9.55, -5.42, 15.84], [-10.46, -2.69, 6.57], [-4.76, -6.73, 8.8], [-5.71, -8.07, 11.14], [-4.76, -6.7, 13.44], [-5.62, -7.86, 15.7], [-6.66, -5.38, 6.57], [-5.71, -4.04, 8.8], [-6.66, -5.38, 11.14], [-5.73, -4.05, 13.41], [-6.84, -5.3, 15.74], [-7.61, -2.69, 6.57], [-6.66, -1.35, 8.8], [-7.61, -2.69, 11.14], [-6.62, -1.33, 13.49], [-7.65, -2.68, 15.81], [-8.56, -0.0, 6.57], [-2.86, -4.04, 8.8], [-3.8, -5.38, 11.14], [-7.57, 1.32, 13.46], [-8.52, -0.1, 15.81], [-4.76, -2.69, 6.57], [-3.81, -1.35, 8.8], [-4.75, -2.69, 11.14], [-3.77, -1.38, 13.47], [-4.89, -2.95, 15.67], [-5.71, -0.0, 6.57], [-4.76, 1.34, 8.8], [-5.71, 0.0, 11.14], [-4.72, 1.32, 13.57], [-5.58, -0.06, 15.93], [-6.66, 2.69, 6.57], [-0.95, -1.35, 8.8], [-1.9, -2.69, 11.14], [-5.68, 4.03, 13.49], [-2.07, -2.74, 15.82], [-2.86, -0.0, 6.57], [-1.9, 1.34, 8.8], [-2.85, 0.0, 11.14], [-1.89, 1.35, 13.48], [-2.6, -0.08, 15.79], [-3.81, 2.69, 6.57], [-10.46, -6.73, 8.8], [-3.8, 2.69, 11.14], [-10.48, -6.75, 13.52], [-3.85, 2.62, 15.93], [-4.76, 5.38, 6.57], [-6.66, -9.42, 8.8], [0.0, 0.0, 11.14], [-6.65, -9.37, 13.44], [-7.44, -10.52, 15.76], [-5.54, -5.39, 27.99], [-6.44, -3.29, 26.75], [-5.54, -5.39, 25.49], [-9.4, -2.1, 24.19], [-5.54, -5.38, 22.92], [-6.44, -3.28, 21.6], [-5.54, -5.38, 20.27], [-6.43, -3.28, 18.98], [-5.44, -5.36, 17.8], [-6.7, -8.37, 27.99], [-7.6, -6.28, 26.75], [-6.7, -8.37, 25.49], [-10.56, -5.08, 24.19], [-6.7, -8.37, 22.92], [-7.59, -6.28, 21.59], [-6.71, -8.37, 20.26], [-7.6, -6.32, 18.92], [-6.71, -8.6, 17.78], [-5.01, 4.78, 27.99], [-8.76, -9.27, 26.75], [-5.01, 4.78, 25.49], [-4.11, 2.69, 24.19], [-5.01, 4.78, 22.92], [-8.75, -9.27, 21.62], [-5.01, 4.81, 20.33], [-8.79, -9.32, 18.98], [-5.11, 4.35, 17.76], [-6.17, 1.79, 27.99], [-2.32, -1.5, 26.75], [-6.17, 1.79, 25.49], [-5.27, -0.3, 24.19], [-6.17, 1.79, 22.92], [-2.32, -1.5, 21.65], [-6.21, 1.83, 20.4], [-2.32, -1.49, 19.12], [-5.91, 1.73, 17.92], [-7.33, -1.2, 27.99], [-3.48, -4.49, 26.75], [-7.33, -1.2, 25.49], [-6.44, -3.29, 24.19], [-7.34, -1.2, 22.92], [-3.49, -4.48, 21.62], [-7.37, -1.18, 20.31], [-3.46, -4.43, 19.01], [-7.13, -1.13, 17.81], [-8.5, -4.19, 27.99], [-9.4, -2.1, 26.75], [-8.5, -4.19, 25.49], [-7.6, -6.28, 24.19], [-8.5, -4.19, 22.92], [-9.4, -2.11, 21.59], [-8.48, -4.21, 20.26], [-9.37, -2.09, 18.99], [-8.55, -4.14, 17.76], [-9.66, -7.18, 27.99], [-10.56, -5.09, 26.75], [-9.66, -7.18, 25.49], [-8.76, -9.27, 24.19], [-9.66, -7.18, 22.92], [-10.55, -5.09, 21.61], [-9.61, -7.2, 20.32], [-10.56, -5.12, 19.07], [-9.89, -7.17, 17.83], [-3.21, 0.59, 27.99], [-4.11, 2.68, 26.75], [-3.21, 0.59, 25.49], [-2.32, -1.5, 24.19], [-3.21, 0.59, 22.92], [-4.11, 2.7, 21.68], [-3.18, 0.58, 20.39], [-4.09, 2.68, 19.24], [-3.51, 0.73, 17.91], [-4.37, -2.4, 27.99], [-5.28, -0.31, 26.75], [-4.38, -2.4, 25.49], [-3.48, -4.49, 24.19], [-4.38, -2.4, 22.92], [-5.28, -0.31, 21.67], [-4.39, -2.41, 20.32], [-5.3, -0.27, 19.23], [-4.27, -1.92, 17.74]], "relaxed_positions_A": [[-8.56, -8.07, 6.57], [-7.61, -6.73, 8.8], [-8.56, -8.07, 11.14], [-7.64, -6.72, 13.4], [-8.48, -8.0, 15.83], [-9.51, -5.38, 6.57], [-8.56, -4.04, 8.8], [-9.51, -5.38, 11.14], [-8.58, -4.03, 13.39], [-9.54, -5.42, 15.8], [-10.46, -2.69, 6.57], [-4.76, -6.73, 8.8], [-5.71, -8.07, 11.14], [-4.77, -6.71, 13.41], [-5.58, -7.89, 15.74], [-6.66, -5.38, 6.57], [-5.71, -4.04, 8.8], [-6.66, -5.38, 11.14], [-5.72, -4.04, 13.36], [-6.84, -5.3, 15.72], [-7.61, -2.69, 6.57], [-6.66, -1.35, 8.8], [-7.61, -2.69, 11.14], [-6.62, -1.32, 13.44], [-7.62, -2.66, 15.77], [-8.56, -0.0, 6.57], [-2.86, -4.04, 8.8], [-3.8, -5.38, 11.14], [-7.57, 1.33, 13.42], [-8.55, -0.07, 15.8], [-4.76, -2.69, 6.57], [-3.81, -1.35, 8.8], [-4.75, -2.69, 11.14], [-3.76, -1.36, 13.43], [-4.9, -2.92, 15.64], [-5.71, -0.0, 6.57], [-4.76, 1.34, 8.8], [-5.71, 0.0, 11.14], [-4.71, 1.33, 13.53], [-5.58, -0.07, 15.94], [-6.66, 2.69, 6.57], [-0.95, -1.35, 8.8], [-1.9, -2.69, 11.14], [-5.68, 4.03, 13.44], [-2.09, -2.75, 15.82], [-2.86, -0.0, 6.57], [-1.9, 1.34, 8.8], [-2.85, 0.0, 11.14], [-1.89, 1.35, 13.45], [-2.56, -0.08, 15.82], [-3.81, 2.69, 6.57], [-10.46, -6.73, 8.8], [-3.8, 2.69, 11.14], [-10.47, -6.76, 13.47], [-3.84, 2.62, 15.96], [-4.76, 5.38, 6.57], [-6.66, -9.42, 8.8], [0.0, 0.0, 11.14], [-6.67, -9.38, 13.41], [-7.41, -10.53, 15.76], [-5.56, -5.37, 28.03], [-6.46, -3.28, 26.79], [-5.56, -5.37, 25.53], [-9.42, -2.08, 24.23], [-5.56, -5.37, 22.96], [-6.47, -3.27, 21.63], [-5.56, -5.36, 20.28], [-6.44, -3.26, 18.95], [-5.46, -5.36, 17.8], [-6.72, -8.36, 28.03], [-7.62, -6.27, 26.79], [-6.72, -8.36, 25.53], [-10.58, -5.07, 24.23], [-6.72, -8.36, 22.96], [-7.61, -6.26, 21.63], [-6.73, -8.35, 20.28], [-7.63, -6.29, 18.9], [-6.77, -8.54, 17.8], [-5.03, 4.79, 28.03], [-8.79, -9.26, 26.79], [-5.03, 4.79, 25.53], [-4.14, 2.7, 24.23], [-5.03, 4.79, 22.96], [-8.78, -9.26, 21.65], [-5.04, 4.82, 20.33], [-8.84, -9.31, 18.94], [-5.17, 4.34, 17.72], [-6.19, 1.8, 28.03], [-2.34, -1.49, 26.79], [-6.2, 1.8, 25.53], [-5.3, -0.29, 24.23], [-6.2, 1.8, 22.96], [-2.34, -1.48, 21.69], [-6.23, 1.83, 20.41], [-2.35, -1.48, 19.11], [-5.95, 1.73, 17.91], [-7.36, -1.19, 28.03], [-3.5, -4.48, 26.79], [-7.36, -1.19, 25.53], [-6.46, -3.28, 24.23], [-7.36, -1.18, 22.96], [-3.51, -4.48, 21.65], [-7.4, -1.18, 20.33], [-3.47, -4.41, 18.99], [-7.17, -1.1, 17.82], [-8.52, -4.18, 28.03], [-9.42, -2.08, 26.79], [-8.52, -4.18, 25.53], [-7.62, -6.26, 24.23], [-8.52, -4.17, 22.96], [-9.42, -2.1, 21.63], [-8.51, -4.19, 20.26], [-9.4, -2.08, 18.97], [-8.55, -4.11, 17.73], [-9.68, -7.16, 28.03], [-10.58, -5.07, 26.79], [-9.68, -7.16, 25.53], [-8.79, -9.25, 24.23], [-9.68, -7.16, 22.96], [-10.57, -5.08, 21.64], [-9.64, -7.18, 20.33], [-10.59, -5.1, 19.04], [-9.88, -7.16, 17.83], [-3.24, 0.61, 28.03], [-4.14, 2.7, 26.79], [-3.24, 0.61, 25.53], [-2.34, -1.48, 24.23], [-3.24, 0.61, 22.96], [-4.14, 2.71, 21.72], [-3.21, 0.59, 20.4], [-4.12, 2.7, 19.23], [-3.54, 0.72, 17.9], [-4.4, -2.38, 28.03], [-5.3, -0.29, 26.79], [-4.4, -2.38, 25.53], [-3.5, -4.47, 24.23], [-4.4, -2.38, 22.96], [-5.3, -0.29, 21.71], [-4.41, -2.4, 20.33], [-5.32, -0.26, 19.22], [-4.3, -1.95, 17.76]], "largest_force_eV_per_A": 0.068}, "run_times": ["structure search with the learned potential PET-MAD and D3 (141 atoms): 242 s on 16 vCPUs (AMD EPYC).", "r²SCAN+rVV10 relaxation of a slab in our DFT code, 3 runs (60 to 141 atoms): 33 to 311 s each on 16 vCPUs (AMD EPYC, Intel Xeon).", "r²SCAN+rVV10 single point of a slab in our DFT code (141 atoms): 201 s on 60 vCPUs (AMD EPYC).", "r²SCAN+rVV10 single point of a slab in our DFT code, 2 runs (60 to 81 atoms): 40 to 42 s each on 16 vCPUs (AMD EPYC)."]}